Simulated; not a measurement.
{"formula": "Y3Ni4Zn7", "space_group": "C2/m", "property": "relaxed structure and formation energy", "method": {"name": "r²SCAN", "program": "dft", "known_error": "On alloys and other crystals with few anions or none in our tests, it missed measured formation enthalpies by 0.05 eV per atom and volumes by 1.5% on average. Its competing phases and elements may have used any of our builds. Put on one zero, their energies agreed within 0.13 meV per atom in nine of ten, but about one magnetic run in fifty ended in another state."}, "notes": ["The hull is built from a list of measured and predicted phases of these elements, in the same method. Most of those were relaxed by a learned potential and then loosely by DFT, which in a few left the potential's cell as it was.", "In our tests the cohesive energies of 22 transition metals missed by 0.4 eV per atom on average, and a compound carries its elements' errors in proportion.", "The states at the Fermi level are averaged over about 0.1 eV.", "A label such as Y1 counts that element's sites, in the structure's order.", "The formation energy is relative to hcp Y (ferromagnetic in r²SCAN, unlike the real metal; the moments lower that metal by about 40 meV per Y atom), ferromagnetic fcc Ni and hcp Zn.", "Our list of phases has no other structure of this formula, so none was compared."], "values": {"formation_energy_eV_per_atom": -0.382, "energy_above_hull_meV_per_atom": 36, "cohesive_energy_eV_per_atom": 3.33, "band_gap_eV": 0.0, "states_at_fermi_level_per_eV_per_atom": 0.5, "unenhanced_sommerfeld_coefficient_mJ_per_K2_per_mol_of_atoms": 1.19, "density_g_per_cm3": 7.07, "volume_Å3_per_atom": 16.09, "magnetic_order": "none", "dimensions_of_bonding": 3, "is_polar": false, "nearest_neighbours_Å": {"Ni–Zn": 2.42, "Y–Ni": 2.79}, "neighbours": {"Y1": "6 Ni (2 at 2.79 and 4 at 3.28 Å) and 10 Zn (2 at 3.00, 4 at 3.24 and 4 at 3.25 Å)", "Y2": "5 Ni (2 at 2.83, 2 at 2.93 and 1 at 3.32 Å) and 10 Zn at 2.96 to 3.19 Å", "Ni1": "6 Zn at 2.42 to 2.56 Å and 3 Y (1 at 2.79 and 2 at 2.93 Å)", "Ni2": "5 Zn at 2.42 to 2.51 Å and 5 Y (2 at 2.83, 2 at 3.28 and 1 at 3.32 Å)", "Zn1": "2 Ni at 2.42 Å, 6 Zn (2 at 2.53 and 4 at 2.85 Å) and 4 Y at 3.19 Å [distorted cuboctahedron]", "Zn2": "3 Ni (2 at 2.47 and 1 at 2.48 Å), 3 Zn (1 at 2.53 and 2 at 2.65 Å) and 4 Y (1 at 3.00 and 3 at 3.07 Å) [1 more Ni at 3.05 Å]", "Zn3": "4 Ni (1 at 2.51, 2 at 2.55 and 1 at 2.56 Å), 1 Zn at 2.54 Å and 5 Y (2 at 2.96, 1 at 3.00 and 2 at 3.25 Å) [2 more Zn at 3.17 Å]", "Zn4": "3 Ni (1 at 2.42 and 2 at 2.54 Å), 5 Zn (1 at 2.54, 2 at 2.65 and 2 at 2.85 Å) and 4 Y (1 at 2.99, 1 at 3.17 and 2 at 3.24 Å)"}, "shortest_distances_of_other_pairs_Å": {"Ni–Ni": 3.52, "Y–Y": 3.7}, "lowest_mixture_of_other_formulas": [{"formula": "YNi2Zn3", "space_group": "P6/mmm", "share_of_atoms": 0.673, "formation_energy_eV_per_atom": -0.407, "structure_is_by_analogy": true}, {"formula": "YZn2", "space_group": "Imma", "share_of_atoms": 0.214, "formation_energy_eV_per_atom": -0.453, "structure_is_by_analogy": true}, {"formula": "Y3Ni6Zn2", "space_group": "Im-3m", "share_of_atoms": 0.112, "formation_energy_eV_per_atom": -0.42, "structure_is_from": "Alexandria"}], "energy_above_that_mixture_meV_per_atom": 36}, "structure": {"cell": {"a": 14.576, "b": 4.198, "c": 8.811, "beta": 123.36}, "sites": [["Y", "2a", 0, 0, 0], ["Y", "4i", 0.3037, 0, 0.2984], ["Ni", "4i", 0.114, 0, 0.8286], ["Ni", "4i", 0.3226, 0, 0.6912], ["Zn", "2c", 0, 0, 0.5], ["Zn", "4i", 0.1365, 0, 0.4076], ["Zn", "4i", 0.3223, 0, 0.9757], ["Zn", "4i", 0.4962, 0, 0.716]], "relaxed_in": "r²SCAN", "before_relaxation": {"source": "a guess, made by putting other elements into a known structure and scaling its cell", "space_group": "C2/m", "cell": {"a": 14.96, "b": 4.256, "c": 8.983, "beta": 124.02}, "sites": [["Y", "2a", 0, 0, 0], ["Y", "4i", 0.2954, 0, 0.2873], ["Ni", "4i", 0.1188, 0, 0.8331], ["Ni", "4i", 0.3387, 0, 0.7145], ["Zn", "2c", 0, 0, 0.5], ["Zn", "4i", 0.1436, 0, 0.4224], ["Zn", "4i", 0.328, 0, 0.9827], ["Zn", "4i", 0.4972, 0, 0.6901]]}}, "notes_on_the_results": {"notes": ["DFT reaches this structure both by itself and after a learned potential has taken the relaxation's first steps. No distortion of lower symmetry was looked for, except any that an order of spins or orbitals brings, so the crystal may be unstable against one.", "No lower state came from starting with parallel or opposed spins."]}, "run_times": {"relaxation_and_ground_state": ["The learned potential PET-OMat, first guess at the structure, which DFT may not use (14 atoms): 13 s on 4 vCPUs (AMD EPYC).", "r²SCAN single point, 4 runs (14 atoms): from 16 s to 22 s (both of those: 48 k-points, spin-polarised) on 4 vCPUs (AMD EPYC), summing to 71 s.", "r²SCAN single point, 9 runs: from 11 s (14 atoms, 144 k-points, spin-polarised, light settings) to 31 s (28 atoms, 80 k-points, spin-polarised, light settings) on 16 vCPUs (AMD EPYC), summing to 2.6 min.", "r²SCAN relaxation, 3 runs (14 atoms): from 8 s (60 k-points, 5 steps) to 25 s (400 k-points, 4 steps) on 16 vCPUs (AMD EPYC), summing to 51 s.", "r²SCAN single point with band energies (14 atoms, 225 k-points, bands at 315 k-points): 26 s on 16 vCPUs (AMD EPYC).", "Together these used 68 vCPU-minutes."]}}